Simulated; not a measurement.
{"series": "Co(iPr-dad)* (iPr-dad is 1,4-diisopropyl-1,4-diazabutadiene, C8H16N2), on the clean faces of conductors", "what_changes": "the face", "about": "These values are gathered from the members' own records, and the series may have further members that aren't given here. A pair of members is compared in the methods that have both. The methods disagree on it if two put it in opposite orders, each by more than any stated margin, and it's otherwise too close to tell if one is within that margin. Signs are counted likewise. A percentage is null where the mean size is within the margin. Agreement between methods doesn't show that they're right.", "quantities": [{"quantity": "the energy of Co(solid) + 8 CH4(g) + 2 NH3(g) → Co(iPr-dad)* + 11 H2(g), in eV", "methods_and_checks": ["Plane-wave PAW DFT. rev-vdW-DF2 made the structures and vibrations, from starts that learned potentials proposed, and r²SCAN+rVV10, optB88-vdW and RPBE are single points on those structures. optB88-vdW is close kin to rev-vdW-DF2, so their agreement shows little, and RPBE has no dispersion, so it binds large fragments too weakly. A star marks what is adsorbed. Each fragment is alone in its cell on a clean face, where a film that grows is crowded and rough. Energies are electronic, with no zero-point energy unless they say so. Against 9 binding energies of H, O and small molecules on Ru, Rh and Ir, derived from measurements, the mean absolute error was 0.33 eV (29% of the mean size) in rev-vdW-DF2, 0.49 (43%) in r²SCAN+rVV10, 0.33 (29%) in optB88-vdW and 0.29 (25%) in RPBE. In rev-vdW-DF2, all of them were too strong. RPBE's error is mostly that of NH₃ and two alkanes, which it binds too weakly or not at all. In rev-vdW-DF2, 7 differences between them of over 0.2 eV (0.61 on average) were 25% off, and 100% had the right sign. So rev-vdW-DF2 missed our pass mark (0.2 eV and 25%, with differences under 50% off and 85% right in sign). Trends between faces are barely tested. No measured case had a halogen, a precursor or a large ligand, or was on Mo or a compound. In all 26 whole reactions that were checked against tabulated enthalpies (of metal halides, carbonyls and RuO₄), all four methods put the way from the gaseous precursor to the film too far uphill, by a mean 1.6 to 1.9 eV a molecule (47% to 57% of the mean size). Their spread doesn't show this error, and how it's shared among the steps is unknown."], "members": [{"member": "CoAl(110)", "note": "It has a moment, but r²SCAN+rVV10 would make the whole slab a magnet. So that method ran without spin, and its energy includes rev-vdW-DF2's change with spin, of -0.13 eV. The solid metal has r²SCAN+rVV10's own change with spin, which is larger than rev-vdW-DF2's. So no energy against it is given in that method where the surface takes rev-vdW-DF2's.", "rev-vdW-DF2": 6.48, "optB88-vdW": 6.4, "RPBE": 9.93}, {"member": "CoSi(100)", "note": "It has a moment, but r²SCAN+rVV10 would make the whole slab a magnet. So that method ran without spin, and its energy includes rev-vdW-DF2's change with spin, of -0.02 eV.", "rev-vdW-DF2": 5.84, "r²SCAN+rVV10": 6.92, "optB88-vdW": 5.66, "RPBE": 9.22}, {"member": "CoSi₂(110)", "rev-vdW-DF2": 4.72, "r²SCAN+rVV10": 5.56, "optB88-vdW": 4.66, "RPBE": 8.16}, {"member": "CoSi₂(111)", "rev-vdW-DF2": 5.42, "r²SCAN+rVV10": 6.34, "optB88-vdW": 5.27, "RPBE": 8.68}], "agreement": {"margin": 0.05, "all methods but RPBE": {"on_each_member's_sign": {"agree": 4, "disagree": 0}, "on_each_pair's_order": {"agree": 6, "disagree": 0}}, "all methods": {"on_each_member's_sign": {"agree": 4, "disagree": 0}, "on_each_pair's_order": {"agree": 6, "disagree": 0}}, "optB88-vdW against rev-vdW-DF2": {"on_each_member's_sign": {"agree": 4, "disagree": 0}, "on_each_pair's_order": {"agree": 6, "disagree": 0}, "mean_difference": -0.117, "mean_absolute_difference_as_percent_of_the_mean_size": 2.1, "mean_absolute_difference_in_changes_between_members_as_percent_of_their_mean_size": 7.5}, "r²SCAN+rVV10 against rev-vdW-DF2": {"on_each_member's_sign": {"agree": 3, "disagree": 0}, "on_each_pair's_order": {"agree": 3, "disagree": 0}, "mean_difference": 0.947, "mean_absolute_difference_as_percent_of_the_mean_size": 17.8, "mean_absolute_difference_in_changes_between_members_as_percent_of_their_mean_size": 21.4}, "RPBE against rev-vdW-DF2": {"on_each_member's_sign": {"agree": 4, "disagree": 0}, "on_each_pair's_order": {"agree": 6, "disagree": 0}, "mean_difference": 3.38, "mean_absolute_difference_as_percent_of_the_mean_size": 60.2, "mean_absolute_difference_in_changes_between_members_as_percent_of_their_mean_size": 11.1}}}]}